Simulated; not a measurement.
{"formula": "Cu10Te4S13", "space_group": "Cm", "property": "point defect", "of": {"defect": "interstitial S"}, "method": {"name": "r²SCAN supercell at one k-point, searched from several starting structures in PBEsol, corrected for its size, and set against HSE06's band edges", "program": "VASP 6.6.1, with our DFT code for the band edges and the permittivity, and pydefect 0.10.1 for the correction"}, "notes": ["Charges from +2 to −2 were calculated, in a supercell of 54 atoms whose images lie 10.1 Å apart. There, at one mean-value k-point, away from Γ, VASP relaxed 17 defect structures with PBEsol, and then, with r²SCAN, the best at each charge that the defect held. A relaxation stops, often at its first step in the second functional, once it is predicted to gain under 4 meV more in the first or 8 meV in the second, and that gain is counted. One that runs out of steps may have up to 50 meV left. The size correction (after Kumagai and Oba) uses a static permittivity of 12.5 to 13.7 by axis.", "Each charge's spin was chosen at a k-point that splits degenerate levels, and in PBEsol unless another came close there, so a higher one may be the true one. Only its likeliest places were calculated, so a lower one may have been missed. Only the nearest neighbours are listed, so longer bonds may be left out.", "The remaining notes are on the crystal's structure and ground state.", "r²SCAN puts Cu's and Ag's filled d levels too high, so such a compound's gap is typically 0.6 to 1.1 eV too narrow, and can close."], "caution": "Some of these results are doubtful; see the notes after them.", "structure": {"cell": {"a": 10.142, "b": 14.619, "c": 8.914, "beta": 124.49}, "sites": [["Cu", "2a", 0, 0, 0], ["Cu", "2a", 0.4311, 0, 0.9897], ["Cu", "4b", 0.0952, 0.3742, 0.7456], ["Cu", "4b", 0.2147, 0.2545, 0.4976], ["Cu", "4b", 0.3305, 0.1098, 0.2265], ["Cu", "4b", 0.3356, 0.3747, 0.2451], ["Te", "2a", 0.2112, 0, 0.5283], ["Te", "2a", 0.6991, 0, 0.4696], ["Te", "4b", 0.4698, 0.2646, 0.9831], ["S", "2a", 0.2286, 0, 0.02], ["S", "2a", 0.7419, 0, 0.7711], ["S", "2a", 0.9631, 0, 0.2229], ["S", "4b", 0.0781, 0.3867, 0.9921], ["S", "4b", 0.1995, 0.2363, 0.7438], ["S", "4b", 0.3419, 0.1263, 0.4807], ["S", "4b", 0.3693, 0.3747, 0.5203], ["S", "4b", 0.453, 0.2401, 0.2453]], "relaxed_in": "r²SCAN", "starting_structure": "a calculated one from the Open Quantum Materials Database"}, "values": {"host_band_gap_eV": 1.25, "stable_charges": null, "transition_levels": [{"charges": "+2/+1", "above_valence_band_eV": 0.04, "below_conduction_band_eV": 1.21}, {"charges": "+1/0", "above_valence_band_eV": null, "below_conduction_band_eV": null}, {"charges": "0/-2", "above_valence_band_eV": null, "below_conduction_band_eV": null}], "formation_energy_with_fermi_level_at_valence_band_top_eV": {"+2": 1.03, "+1": 1.07, "0": null, "-2": 3.8}, "formation_energy_with_fermi_level_in_mid_gap_eV": null, "growth_for_these_energies": {"favours_the_defect": "most", "chemical_potentials_from_elements_at_0_K_eV": {"S": 0.0}, "in_equilibrium_with": ["the phases into which the crystal would decompose, in its place", "elemental S"]}, "unpaired_electrons": {"+2": 0, "+1": 1, "0": 0, "-2": 0}}, "ground_state": {"method": "r²SCAN", "program": "our DFT code", "energy_above_hull_meV_per_atom": 19, "magnetic_order": "none"}, "notes_on_the_results": {"notes": ["Aligned by the mean electrostatic potential, HSE06's valence-band top lies 0.63 eV below r²SCAN's, and its conduction-band bottom 0.03 eV above r²SCAN's, whose gap is 0.58 eV with the supercell's settings. These values leave out spin–orbit coupling, which narrows the ground state's gap by 0.02 eV. Unless it is said below, a deep level stays put while those edges move, so its depth changes by that edge's shift.", "At a charge of +1 the hole has a wide orbital made of the band's own states, so that hole's energy is counted from the valence-band top, and moves with it from r²SCAN to HSE06.", "At a charge of −2, it has 1 Cu at 2.26 Å and 1 Te at 2.26 Å, and one Te atom has moved 0.9 Å away from it. At a charge of 0, it has 1 S at 1.97 Å and 1 Cu at 2.24 Å, and one S atom has moved 0.7 Å away from it. At a charge of +1, with one unpaired electron, it has 1 S at 2.00 Å and 1 Cu at 2.37 Å. At a charge of +2, it has 2 S at 2.04 to 2.38 Å and 1 Cu at 2.34 Å.", "These energies put the crystal 19 meV per atom above its competing phases of other formulas, which is within the functional's error, so it is taken as level with them, which narrows the chemical potentials' range or fixes them.", "The following capture's numbers are only for information, and aren't settled, since the energy of one of its two charges isn't. At a charge of +1 the defect can capture an electron from the conduction-band bottom, which frees 0.94 eV. Its luminescence isn't settled, since with the atoms held the charge of 0 came out below its relaxed state, so these numbers are only for information. The relaxation is −0.27 eV within the cell, and −0.26 eV with the correction for its size, which would put the emission's peak at 1.20 eV.", "That near the valence-band top, and at so high a charge, (+2/+1) may not lie in the gap at all, given the error of the correction for the cell's size.", "At a charge of 0 the search missed a lower structure, that of the next charge, so its energy and levels aren't settled. That charge may be the lowest in mid-gap, so the energy there isn't settled.", "These numbers aren't settled, and are only for information. The charges that came out stable are +2, +1, 0 and −2. With the Fermi level at the valence-band top, the formation energy came out at 1.38 eV at a charge of 0 and 2.68 eV at −1. Counted from the valence-band top, the runs put the level (+1/0) at 0.30 eV and the level (0/−2) at 1.21 eV. In mid-gap the formation energy came out at 1.38 eV."], "on_the_method": {"known_error": "This sort of defect wasn't checked systematically, but donors' levels deeper than 0.1 eV were 0.4 eV from measured ones on average, and anion vacancies' 0.6 eV; formation energies were 0.5 eV off for Schottky and Frenkel pairs, nearly all in halides, and a like calculation of neutral oxygen vacancies was 0.8 eV off."}}, "run_times": {"this_property": ["Our DFT code, HSE06 single point with band energies (27 atoms, 3×3×3 k-mesh, bands at 5 k-points): 6.3 min on 32 vCPUs (AMD EPYC).", "Our DFT code, r²SCAN single point with band energies (27 atoms, 32 k-points, bands at 4 k-points): 13 s on 16 vCPUs (AMD EPYC).", "Our DFT code, r²SCAN DFPT Γ-point phonons, permittivity and Born charges with their ground state (27 atoms, 45 k-points, 135-point k-mesh for the density and further k-points of its own for the field's response): 14 min on 16 vCPUs (AMD EPYC).", "pydefect, finite-size charge corrections, 16 runs: 2 to 3 s each on 4 vCPUs (AMD EPYC), summing to 34 s.", "Its runs, timed or not, include those on the perfect crystal, and any on an element, but not those behind its hull of competing phases."]}}